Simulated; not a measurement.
{"step": "Rh(EtCp)(cod)* + O* → Rh(EtCp)* + cyclo[CH(O)CH2CH2CHCHCH2CH2CH]*", "abbreviations": {"EtCp": "ethylcyclopentadienyl, C7H9", "cod": "1,5-cyclooctadiene, C8H12"}, "face": "Rh(111)", "about": "Part of a network of reactions for the thermal atomic layer deposition of Rh on itself. The slab was cut from the crystal at rev-vdW-DF2's lattice (a = 3.811 Å), and is 6.6 Å thick, with its lowest 50% of atoms held. In rev-vdW-DF2's tests of this slab with Cl, CO and an adatom, a finer k-mesh than the energies' moved an energy of adsorption by up to 0.01 eV (0.6%), a wider cell (where the site was the same) by 0.04 eV (2.1%), and more held layers by 0.06 eV (3.0%), where the percentages are of those energies' mean size. The clean slab has no moment in rev-vdW-DF2, but r²SCAN+rVV10 has a magnetic state that is 3 meV an atom lower, which isn't used.", "method": "Plane-wave PAW DFT in our DFT code. rev-vdW-DF2 made the structures and vibrations, from starts that learned potentials proposed, and r²SCAN+rVV10, optB88-vdW and RPBE are single points on those structures. optB88-vdW is close kin to rev-vdW-DF2, so their agreement shows little, and RPBE has no dispersion, so it binds large fragments too weakly. A star marks what is adsorbed. Each fragment is alone in its cell on a clean face, where a film that grows is crowded and rough. Energies are electronic, with no zero-point energy unless they say so. The slab is Rh100, with its lowest 50 atoms held, in a cell of 1.57 nm² by 27.5 Å, with a dipole correction. Its k-mesh is 2×2 shifted for structures and 3×3 for energies, which are extrapolated from a Gaussian smearing of 0.2 eV. Each energy had a search for lower electronic states. rev-vdW-DF2's also tested for a magnet, and the other methods have spin only where it found one. Reactants and products are each at their lowest found, and apart, from runs that aren't among those timed here. For a metal complex that any cycle doses, a whole silane, H2, O2, O3 and N2O, that is only among the forms in which it lands from the gas.", "search": "The learned potential PET-MAD began 64 scans, and refined the lowest.", "known_errors": ["Against 9 binding energies of H, O and small molecules on Ru, Rh and Ir, derived from measurements, the mean absolute error was 0.33 eV (29% of the mean size) in rev-vdW-DF2, 0.49 (43%) in r²SCAN+rVV10, 0.33 (29%) in optB88-vdW and 0.29 (25%) in RPBE. In rev-vdW-DF2, all of them were too strong. RPBE's error is mostly that of NH₃ and two alkanes, which it binds too weakly or not at all. In rev-vdW-DF2, 7 differences between them of over 0.2 eV (0.61 on average) were 25% off, and 100% had the right sign. So rev-vdW-DF2 missed our pass mark (0.2 eV and 25%, with differences under 50% off and 85% right in sign). Trends between faces are barely tested. No measured case had a halogen, a precursor or a large ligand, or was on Mo or a compound.", "In all 26 whole reactions that were checked against tabulated enthalpies (of metal halides, carbonyls and RuO₄), all four methods put the way from the gaseous precursor to the film too far uphill, by a mean 1.6 to 1.9 eV a molecule (47% to 57% of the mean size). Their spread doesn't show this error, and how it's shared among the steps is unknown.", "A random 162 steps were searched again on PET-MAD alone, about three times as hard and from another seed. In rev-vdW-DF2 its top was over 0.1 eV lower (about 14% of a typical barrier) in 24, and that much higher in 11. Only 10 of the lower ones were converged saddles that lead to the products, and those were at most 0.5 eV lower.", "As a test of the program alone, VASP made r²SCAN+rVV10 single points on the same structures for 1099 steps of smaller fragments without spin. Its barriers differed from our DFT code's by a mean 0.004 eV (0.6% of their mean size), and by at most 0.03."], "outcome": "Its barrier is unknown, which doesn't show that the step is slow. The search with the potential found no path from these reactants to these products.", "reaction_energy_eV": {"rev-vdW-DF2": -0.77, "r²SCAN+rVV10": -0.99, "optB88-vdW": -0.78, "RPBE": -0.07, "range": "0.92 eV, 141% of their mean size (0.22 eV without RPBE)", "signs": "agree"}, "notes": ["Rh(EtCp)(cod)* is taken as it lands from the gas, with no full bond from its Rh to the slab. A form with one may be much lower, and may be the one in which it lands on another face.", "Whatever has over nine atoms other than H is in a wider cell than the rest. Each energy is taken against its own cell's clean slab."], "run_times": ["a search for a fragment's poses with the learned potential PET-MAD (137 atoms): 1,999 s on 16 vCPUs (Intel Xeon).", "a search for a step's saddles with the learned potential PET-MAD (138 atoms): 7,168 s on 16 vCPUs (Intel Xeon)."]}